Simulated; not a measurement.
{"formula": "ZnGa2O4", "space_group": "Imma", "property": "point defect", "of": {"defect": "F on O's site", "site": ["O", "8h", 0, 0.005, 0.2354]}, "method": {"name": "HSE06 supercell at one k-point, with the atoms held where r²SCAN left them after a search in PBEsol, and corrected for its size", "program": "VASP 6.6.1, with our DFT code for the band gap and the permittivities, and pydefect 0.10.1 for the correction"}, "notes": ["Charges from +1 to −1 were calculated, in a supercell of 84 atoms whose images lie 10.2 Å apart. There, at one mean-value k-point, away from Γ, VASP relaxed twelve defect structures with PBEsol, and then, with r²SCAN, the best at each charge that the defect held. A relaxation stops, often at its first step in the second functional, once it is predicted to gain under 4 meV more in the first or 8 meV in the second, and that gain is counted. One that runs out of steps may have up to 50 meV left. The size correction (after Kumagai and Oba) uses a static permittivity of 10.8 to 11.9 by axis. Of two sites it is on the one that is lowest at a charge of +1, by 0.20 eV in PBEsol. Its other charges were started only there, and on another site its levels may differ.", "Only the nearest neighbours are listed, so longer bonds may be left out.", "The remaining notes are on the crystal's structure and ground state.", "The gap of an oxide of Zn, Cd, In or tetravalent Sn in r²SCAN is often half the real one."], "caution": "Some of these results are doubtful; see the notes after them.", "values": {"host_band_gap_eV": 3.36, "stable_charges": [1, 0], "transition_levels": [{"charges": "+1/0", "above_valence_band_eV": 3.34, "below_conduction_band_eV": 0.03, "kind": "shallow donor"}]}, "structure": {"cell": {"a": 5.811, "b": 5.934, "c": 8.328}, "sites": [["Zn", "4c", 0.25, 0.25, 0.25], ["Ga", "4a", 0, 0, 0], ["Ga", "4e", 0, 0.25, 0.6347], ["O", "8h", 0, 0.005, 0.2354], ["O", "8i", 0.2352, 0.25, 0.9979]], "relaxed_in": "r²SCAN", "starting_structure": "a guess, made by putting other elements into another crystal's structure, and relaxing or resizing it with learned potentials"}, "ground_state": {"method": "r²SCAN", "program": "our DFT code", "energy_above_hull_meV_per_atom": 57, "magnetic_order": "none"}, "notes_on_the_results": {"notes": ["VASP then ran HSE06 on two of the defect's structures and on the perfect cell, with the atoms held. Those are the states that were stable in r²SCAN or might become so, and the hybrid hasn't tested any other charge. The valence-band top is the perfect cell's highest level, moved by r²SCAN's step from its k-point to the true top, and the gap of 3.4 eV is HSE06's by our DFT code.", "As the Fermi level rises through the gap, the defect's charge goes from +1 to 0. (+1/0) is shallow: no deeper state of its electron was found, and a hydrogen-like model with a calculated band mass of 0.26 free-electron masses binds it by roughly 0.027 eV. No negative state was found to be stable in the gap.", "Counting from the valence-band top, the study from r²SCAN's energies, in the same gap, has (+1/0) shallow, about 0.027 eV from the conduction-band bottom by a hydrogen-like model.", "At a charge of +1, it has 2 Ga at 1.94 to 2.18 Å and 2 Zn at 2.26 Å, where O had 2 Ga at 1.86 to 1.96 Å and 2 Zn at 2.06 Å.", "In HSE06 some of the charge is in a band at a charge of 0, so that state is left out.", "At a charge of −1 the extra electrons spread widely from each of the search's usual starting structures that settled in PBEsol, whose conduction band lies too low. So four distorted starting structures were relaxed again at a k-point where that band lies 0.91 eV higher. The lowest structure that kept those electrons localised was relaxed in r²SCAN at the usual k-point, and kept them there too.", "These further numbers aren't settled. A state at a charge of 0 isn't counted, since some of the charge is in a band. If it is counted, then by HSE06's own states, at +1 and 0, (+1/0) lies 0.76 eV inside the conduction band. The energy of so spread an electron depends on the cell. At its one k-point, the perfect crystal's lowest empty level lies 1.15 eV above the conduction-band bottom, and the electron gains up to 0.15 eV by exchange with itself.", "A shallow level's depth isn't the hybrid's own, since the model takes its mass and permittivity from the study in r²SCAN. HSE06 often makes so wide a gap too narrow, by a few tenths of an eV or, in the widest, by over 2 eV, so levels may lie further from one edge or both than is given, and one just inside the true gap may be missed.", "The remaining notes are on the crystal's structure and ground state.", "The crystal lies 57 meV per atom above another structure of this formula, one from the Materials Project in space group Fd-3m."], "on_the_method": {"known_error": "Twenty donors' levels were 0.13 eV from measured ones on average, but the eight deeper than 0.1 eV were 0.3 off and the worst 1.2."}}, "run_times": {"this_property": ["Our DFT code, r²SCAN single point (14 atoms, 4×4×4 k-mesh): 8 s on 4 vCPUs (AMD EPYC).", "Our DFT code, HSE06 single point (14 atoms, 4×4×4 k-mesh): 16 s on 16 vCPUs (AMD EPYC).", "Our DFT code, r²SCAN single point with band energies (14 atoms, 5×5×5 k-mesh, bands at 4 k-points): 12 s on 4 vCPUs (AMD EPYC).", "Our DFT code, r²SCAN DFPT Γ-point phonons, permittivity and Born charges with their ground state (14 atoms, 5×5×5 k-mesh, further k-points of its own for the field's response): 43 s on 16 vCPUs (AMD EPYC).", "pydefect, finite-size charge corrections, 14 runs: 2 to 3 s each on 4 vCPUs, summing to 30 s.", "Its runs, timed or not, include those on the perfect crystal, and the semilocal search for the defect's structures."]}}